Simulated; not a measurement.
{"formula": "Pt7Cu", "space_group": "Fm-3m", "property": "phonon spectrum", "method": {"name": "harmonic phonons by finite displacements in r²SCAN", "program": "The DFT code for the forces and phonopy 4.13 for the interpolation, with our own scripts for the force constants and sums", "known_error": "In our tests on crystals that r²SCAN makes metals without moments, the entropy at 298 K was typically 2% from the measured one and at worst 13% too low (13 crystals), the highest optical frequency at Γ, without any longitudinal shift, typically 4% and at worst 14% (14), and the zone's boundary wasn't tested."}, "notes": ["The force constants are from frozen waves at 3 distinct wavevectors, on a superlattice that is at least 11 Å across.", "The electrons are smeared by 0.15 eV, which weakens any anomaly that comes from the Fermi surface.", "The sums over the modes are given whether or not the crystal survives to each temperature, and leave out anharmonicity, thermal expansion and the electrons' part.", "The k-points can move a metal's low modes far: in our tests a denser mesh raised one by half in one metal, and made a large imaginary one real in another.", "An instability that the Fermi surface causes between the calculated wavevectors could be missed, as could a weak one to a uniform strain.", "The Debye temperature is that of a Debye spectrum with the same mean frequency, and can lie far from the usual one, which rests on the sound waves.", "The dispersion's lines are in the reciprocal axes of the conventional cell, and run from Γ up to the wave that doubles the primitive cell. A point with * is interpolated, which is least sure for the lowest branches, and can make a real mode imaginary.", "The values leave out spin–orbit coupling."], "values": {"has_imaginary_modes": false, "highest_frequency_cm-1": 206, "optical_frequencies_at_gamma_cm-1": [84, 84, 84, 100, 100, 100, 103, 103, 125, 125, 125, 138, 138, 138, 189, 189, 189, 199, 199, 199, 206], "frequencies_at_zone_boundary_cm-1": {"L": [53, 53, 61, 61, 90, 105, 105, 111, 113, 116, 116, 122, 122, 125, 125, 132, 135, 152, 174, 174, 184, 184, 184, 185], "X": [73, 73, 76, 82, 82, 86, 86, 92, 107, 112, 112, 120, 124, 131, 136, 156, 156, 157, 161, 161, 164, 171, 171, 177]}, "dispersion_cm-1": {"(ζ, 0, 0)": {"ζ = 0": [0, 0, 0, 84, 84, 84, 100, 100, 100, 103, 103, 125, 125, 125, 138, 138, 138, 189, 189, 189, 199, 199, 199, 206], "ζ = 1/4*": [18, 18, 40, 83, 85, 85, 100, 100, 101, 103, 105, 122, 124, 124, 137, 138, 138, 187, 187, 187, 195, 195, 195, 203], "ζ = 1/2*": [37, 37, 77, 81, 87, 87, 98, 98, 98, 111, 111, 116, 119, 119, 135, 141, 141, 179, 179, 179, 186, 187, 187, 194], "ζ = 3/4*": [58, 58, 77, 85, 85, 94, 94, 94, 110, 110, 113, 113, 119, 120, 135, 148, 148, 167, 170, 170, 172, 177, 177, 183], "ζ = 1": [73, 73, 76, 82, 82, 86, 86, 92, 107, 112, 112, 120, 124, 131, 136, 156, 156, 157, 161, 161, 164, 171, 171, 177]}, "(ζ, ζ, 0)": {"ζ = 0": [0, 0, 0, 84, 84, 84, 100, 100, 100, 103, 103, 125, 125, 125, 138, 138, 138, 189, 189, 189, 199, 199, 199, 206], "ζ = 1/4*": [18, 26, 59, 84, 85, 85, 96, 100, 104, 105, 107, 120, 122, 124, 134, 137, 140, 184, 184, 184, 192, 192, 194, 200], "ζ = 1/2*": [39, 54, 80, 80, 83, 84, 99, 102, 108, 110, 115, 118, 124, 127, 129, 136, 149, 168, 170, 173, 176, 181, 183, 186], "ζ = 3/4*": [62, 71, 75, 80, 80, 88, 91, 91, 102, 110, 114, 117, 133, 135, 150, 151, 151, 157, 161, 162, 164, 170, 174, 175], "ζ = 1": [73, 73, 76, 82, 82, 86, 86, 92, 107, 112, 112, 120, 124, 131, 136, 156, 156, 157, 161, 161, 164, 171, 171, 177]}, "(ζ, ζ, ζ)": {"ζ = 0": [0, 0, 0, 84, 84, 84, 100, 100, 100, 103, 103, 125, 125, 125, 138, 138, 138, 189, 189, 189, 199, 199, 199, 206], "ζ = 1/8*": [13, 13, 37, 84, 84, 85, 100, 100, 102, 103, 103, 123, 124, 124, 137, 137, 139, 187, 187, 187, 196, 197, 197, 204], "ζ = 1/4*": [26, 26, 72, 81, 81, 87, 100, 100, 106, 107, 107, 119, 122, 122, 135, 135, 140, 180, 182, 182, 188, 192, 192, 198], "ζ = 3/8*": [41, 41, 71, 71, 89, 102, 103, 103, 114, 115, 115, 115, 119, 119, 130, 130, 141, 165, 176, 176, 184, 187, 187, 190], "ζ = 1/2": [53, 53, 61, 61, 90, 105, 105, 111, 113, 116, 116, 122, 122, 125, 125, 132, 135, 152, 174, 174, 184, 184, 184, 185]}}, "density_of_states": {"bin_width_cm-1": 20, "percent_of_modes": [0, 2, 4, 9, 16, 20, 14, 9, 18, 10, 0]}, "mean_frequency_cm-1": 124, "mean_frequency_by_element_cm-1": {"Pt": 121, "Cu": 145}, "debye_temperature_of_the_mean_frequency_K": 238, "widest_gap_cm-1": 0, "zero_point_energy_meV_per_atom": 23.1, "vibrational_free_energy_meV_per_atom": {"50 K": 22, "100 K": 17, "200 K": -8, "298 K": -44, "600 K": -198, "1000 K": -463}, "vibrational_entropy_J_per_K_mol_atoms": {"50 K": 5.2, "100 K": 15.5, "200 K": 30.4, "298 K": 39.9, "600 K": 57.0, "1000 K": 69.7}, "isochoric_heat_capacity_J_per_K_mol_atoms": {"50 K": 10.3, "100 K": 19.0, "200 K": 23.2, "298 K": 24.1, "600 K": 24.7, "1000 K": 24.9}, "isochoric_specific_heat_at_298_K_J_per_g_K": 0.135, "mean_on_site_force_constant_N_per_m": {"Pt": 189, "Cu": 82}, "rms_displacement_along_one_axis_at_298_K_Å": {"Pt": 0.071, "Cu": 0.09}, "rms_displacement_along_one_axis_at_0_K_Å": {"Pt": 0.029, "Cu": 0.045}}, "structure": {"cell": {"a": 7.806}, "sites": [["Pt", "4a", 0, 0, 0], ["Pt", "24d", 0, 0.25, 0.25], ["Cu", "4b", 0.5, 0.5, 0.5]], "relaxed_in": "r²SCAN", "starting_structure": "a measured one from the Crystallography Open Database"}, "ground_state": {"method": "r²SCAN", "program": "dft", "energy_above_hull_meV_per_atom": 0, "magnetic_order": "none"}, "notes_on_the_results": {"notes": ["The zone's boundary is listed only where a wave doubles the cell. The softest mode there has 100% of its kinetic energy on Pt, and moves the atoms mostly across the wavevector. Pt moves furthest.", "The spectrum has no gap wider than 6 cm⁻¹."]}, "run_times": {"this_property": ["r²SCAN single point (8 atoms, 10×10×10 k-mesh): 15 s on 4 vCPUs (Intel Xeon).", "r²SCAN single point, 10 runs: from 53 s (8 atoms, 10×10×10 k-mesh) to 4.2 min (16 atoms, 500 k-points) on 16 vCPUs, summing to 22 min.", "phonopy, phonon spectrum and thermal properties from given force constants (8 atoms): 2 s on 4 vCPUs (AMD EPYC).", "phonopy, phonon density of states from given force constants (8 atoms): 2 s on 4 vCPUs (AMD EPYC).", "phonopy, phonon dispersion from given force constants (8 atoms): 2 s on 4 vCPUs (AMD EPYC).", "Together these used 6.0 vCPU-hours."]}}